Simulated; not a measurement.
{"formula": "AgCd2GaSe4", "space_group": "I-42m", "property": "point defect", "of": {"defect": "Cd on Ga's site"}, "method": {"name": "HSE06 supercell at one k-point, with the atoms held where r²SCAN+rVV10 left them after a search in PBEsol, and corrected for its size", "program": "VASP 6.6.1, with our DFT code for the band gap and the permittivities, and pydefect 0.10.1 for the correction", "known_error": "This sort of defect wasn't checked systematically, but donors' levels deeper than 0.1 eV were 0.3 eV from measured ones on average, and anion vacancies' 0.5 eV."}, "notes": ["Charges from +1 to −1 were calculated, in a supercell of 48 atoms whose images lie 11.2 Å apart. There, at one mean-value k-point, away from Γ, VASP relaxed nine defect structures with PBEsol, and then, with r²SCAN+rVV10, the best at each charge that the defect held. A relaxation stops, often at its first step in the second functional, once it is predicted to gain under 4 meV more in the first or 8 meV in the second, and that gain is counted. One that runs out of steps may have up to 50 meV left. The size correction (after Kumagai and Oba) uses a static permittivity of 10.1 to 10.2 by axis.", "Only the nearest neighbours are listed, so longer bonds may be left out.", "The remaining notes are on the crystal's structure and ground state.", "r²SCAN+rVV10 puts Cu's and Ag's filled d levels too high, so such a compound's gap is typically 0.6 to 1.1 eV too narrow, and can close."], "caution": "Some of these results are doubtful; see the notes after them.", "values": {"host_band_gap_eV": 1.44, "stable_charges": [0, -1], "transition_levels": [{"charges": "0/-1", "above_valence_band_eV": null, "below_conduction_band_eV": null}]}, "structure": {"cell": {"a": 6.053, "c": 11.533}, "sites": [["Ag", "2a", 0, 0, 0], ["Cd", "4d", 0, 0.5, 0.25], ["Ga", "2b", 0, 0, 0.5], ["Se", "8i", 0.2334, 0.2334, 0.383]], "relaxed_in": "r²SCAN+rVV10", "starting_structure": "a calculated one from the Alexandria database"}, "ground_state": {"method": "r²SCAN+rVV10", "program": "our DFT code", "energy_above_hull_meV_per_atom": 2, "magnetic_order": "none"}, "notes_on_the_results": {"notes": ["VASP then ran HSE06 on three of the defect's structures and on the perfect cell, with the atoms held. Those are the states that were stable in r²SCAN or might become so, and the hybrid hasn't tested any other charge. The valence-band top is the perfect cell's highest level, moved by r²SCAN's step from its k-point to the true top, and the gap of 1.4 eV is HSE06's by our DFT code.", "A carrier is widely spread in the hybrid. In so small a cell its exchange with itself and the size correction then make its level too deep, so that isn't settled. In our tests such acceptors came out 0.15 to 0.35 eV deeper than measured.", "As the Fermi level rises through the gap, the defect's charge goes from 0 to −1. (0/−1) isn't settled, and came out 0.23 eV above the valence-band top and 1.21 eV below the conduction-band bottom. No positive state was found to be stable in the gap (though the crossing (+1/0) lies only 0.05 eV inside the valence band).", "Counting from the valence-band top, the study from r²SCAN+rVV10's energies, in the same gap, has (0/−1) at 0.09 eV.", "At a charge of −1, it has 4 Se at 2.62 Å, where Ga had 4 Se at 2.41 Å. At a charge of 0, with one unpaired electron, it has 4 Se at 2.62 Å, where Ga had 4 Se at 2.41 Å.", "At a charge of 0 a carrier has a wide orbital, which in so small a cell gains up to 0.10 eV too much by exchange with itself, so it may be bound that much less."]}, "run_times": {"this_property": ["Our DFT code, r²SCAN single point, 2 runs (8 atoms): 9 s (75 k-points) and 14 s (200 k-points) on 4 vCPUs (AMD EPYC).", "Our DFT code, r²SCAN single point with band energies, 3 runs (8 atoms, 5×5×5 k-mesh): from 10 s (bands at 3 k-points) to 25 s (bands at 70 k-points) on 4 vCPUs (AMD EPYC), summing to 47 s.", "Our DFT code, HSE06 single point with band energies (8 atoms, 75 k-points, bands at 1 k-point): 47 s on 16 vCPUs (AMD EPYC).", "Our DFT code, r²SCAN DFPT Γ-point phonons, permittivity and Born charges with their ground state (8 atoms, 5×5×5 k-mesh, further k-points of its own for the field's response): 67 s on 16 vCPUs (AMD EPYC).", "pydefect, finite-size charge corrections, 11 runs: 2 to 3 s each on 4 vCPUs (AMD EPYC), summing to 27 s.", "Its runs, timed or not, include those on the perfect crystal, and the semilocal search for the defect's structures."]}}